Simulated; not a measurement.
{"formula": "Rb3Bi", "space_group": "P6_3/mmc", "property": "effective masses", "method": {"name": "r²SCAN+rVV10 without spin–orbit coupling or phonons, as the bare bands' conductivity masses, averaged over each edge's carriers at 300 K", "program": "The DFT code and BoltzTraP2 26.3.1", "known_error": "In our tests on two lead chalcogenides, of whose gaps spin–orbit coupling takes much, masses without it were about four times the measured ones or more."}, "notes": ["A carrier's mass is the harmonic mean over directions.", "The distance to the next band is the least at one k-point, among the states within 0.1 eV of the edge.", "The remaining notes are on the crystal's structure and ground state.", "Without spin–orbit coupling, the gap in r²SCAN+rVV10 of a compound of Pb, Bi or Po can be far wider than the real one, as it is in PbTe and Bi₂Te₃.", "With spin–orbit coupling a gap in r²SCAN+rVV10 is usually too narrow, so it needn't be nearer the real one than the gap without."], "caution": "Some of these results are doubtful; see the notes after them.", "structure": {"cell": {"a": 6.407, "c": 11.307}, "sites": [["Rb", "2b", 0, 0, 0.25], ["Rb", "4f", "1/3", "2/3", 0.5833], ["Bi", "2c", "1/3", "2/3", 0.25]], "relaxed_in": "r²SCAN+rVV10", "starting_structure": "a calculated one from the Materials Project"}, "values": {"electron_mass_mₑ": 0.11, "electron_masses_by_direction_mₑ": {"in the ab plane": 0.14, "along c": 0.085}, "electron_density_of_states_mass_mₑ": 0.11, "effective_density_of_conduction_states_at_300_K_per_cm3": 8.6e+17, "conduction_bottom_at": "Γ", "distance_to_the_next_conduction_band_eV": 2.01, "hole_mass_mₑ": 2.5, "hole_masses_by_direction_mₑ": {"in the ab plane": 2.5, "along c": 2.7}, "hole_density_of_states_mass_mₑ": 6.8, "effective_density_of_valence_states_at_300_K_per_cm3": 4.5e+20, "valence_top_at": "M", "distance_to_the_next_valence_band_eV": 0.0}, "ground_state": {"method": "r²SCAN+rVV10", "program": "dft", "energy_above_hull_meV_per_atom": 0, "magnetic_order": "none"}, "notes_on_the_results": {"notes": ["Spin–orbit coupling, which is left out, takes much of HSE06's gap, so the real masses may be far from these, and even several times lighter.", "With spin–orbit coupling HSE06 leaves little or no gap, so the real crystal may be a semimetal without these band edges."]}, "run_times": {"this_property": ["r²SCAN+rVV10 single point with band energies, 3 runs (8 atoms, 75 k-points): from 8 s (bands at 1 k-point) to 18 s (bands at 24 k-points) on 4 vCPUs (AMD EPYC), summing to 41 s.", "r²SCAN+rVV10 single point with band energies, 4 runs (8 atoms, 75 k-points): from 11 s (bands at 232 k-points) to 17 s (bands at 320 k-points) on 16 vCPUs (AMD EPYC), summing to 55 s.", "BoltzTraP2, band interpolation and Boltzmann transport (8 atoms, 6 bands, 382 irreducible k-points): 13 s on 4 vCPUs (AMD EPYC).", "Together these used 18 vCPU-minutes."]}}